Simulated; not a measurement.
{"formula": "Sc6Cu5Ag", "space_group": "Cmmm", "property": "Bader charges", "method": {"name": "r²SCAN, with Bader's analysis of the density", "program": "our DFT code", "known_error": "In our tests on over 100 crystals, our DFT code's and VASP's mean charges of an element differed by 0.01 e in the median, and by about 0.3 e at most, in perchlorates, where our DFT code's match a calculation with all the electrons."}, "notes": ["Sites are numbered by element in the order of the structure's list, and are given only where an element's atoms differ by 0.05 e or more.", "A Bader charge is not an oxidation state: in a salt it's usually smaller, and in an alloy it also counts how the atoms share the space.", "Our own script averages the atoms' charges, and gives any maximum of the density on a bond between two like atoms of a non-metal or metalloid to those atoms.", "Electrons between the atoms, as in an electride, count as an atom's unless the density has a maximum there."], "values": {"mean_charges_e": {"Sc": 1.5, "Cu": -1.49, "Ag": -1.56}, "charges_of_unlike_sites_e": {"Cu1": -1.45, "Cu2": -1.55, "Cu3": -1.44}, "mean_basin_volumes_Å3": {"Sc": 11.7, "Cu": 22.7, "Ag": 26.0}}, "structure": {"cell": {"a": 4.617, "b": 13.849, "c": 6.553}, "sites": [["Sc", "4k", 0, 0, 0.2415], ["Sc", "8n", 0, 0.3296, 0.2458], ["Cu", "2b", 0.5, 0, 0], ["Cu", "4i", 0, 0.1644, 0], ["Cu", "4j", 0, 0.1656, 0.5], ["Ag", "2c", 0.5, 0, 0.5]], "relaxed_in": "r²SCAN", "starting_structure": "a calculated one from the Alexandria database"}, "ground_state": {"method": "r²SCAN", "program": "our DFT code", "energy_above_hull_meV_per_atom": 10, "magnetic_order": "none"}, "run_times": {"this_property": ["Our DFT code, r²SCAN single point with Bader charges (12 atoms, 432 k-points): 18 s on 16 vCPUs (AMD EPYC)."]}}